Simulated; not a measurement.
{"material": "amorphous Ag₂₃Se₇₇", "family": "selector and phase-change alloys", "design": {"base": "Se", "second": "Ag", "second_percent": 23, "third": null, "third_percent": 0, "fourth": null, "fourth_percent": 0}, "nominal_atomic_percent": {"Ag": 23.0, "Se": 77.0}, "method": "One cell of this glass, which learned potentials quenched from the melt and DFT then relaxed. One cell's values scatter about the glass's. The melts were cooled under a load, which was chosen to bring six trial glasses near their measured densities. So fast a quench leaves more disorder than a real glass has, and the composition may really crystallise or unmix. VASP then calculated the cells in r²SCAN+rVV10 at one k-point, without spin. A cell counts as relaxed if no force is over 0.15 eV/Å. A learned potential proposes how the ions follow a strain or a field, and directions in which it slides are pinned. That can leave one cell's modulus a fifth too high. The moduli are Voigt's averages, an upper bound. Neighbours are counted within 0.4 Å of the sum of their covalent radii but not across four-membered rings, and their means are over the atoms. The mean bond length averages each kind of bond's median. The formation energy is from the elements' crystals and molecules, whose runs had their own cutoff and k-meshes, with no correction. The electrons' responses are plain r²SCAN's. The spectrum is of independent electrons on a finer mesh, with the empty bands raised by HSE06's shift. Tauc's line is fitted where α is 100,000 to 400,000 per cm. The index is at 1550 nm, from that spectrum alone. The index leaves out the defects' absorption, below the Tauc gap or under 0.25 eV in r²SCAN. A nearly gapless cell's index can be a fifth from the others'.", "check_against_measurements": {"summary": "Against measurements on chalcogenide films and glasses, this method's mean error, and its root-mean-square error in a change, were: density 3% low and 4% (32 cases, and 1 with no value); Young's modulus 14% low and 20% (32 cases); index 7% high and 11% (18 cases); dielectric constant κ 4% high and 24% (8 cases, and 2 with no value); Tauc gap 22% low and 29% (27 cases). Over amorphous materials of all sorts, they were 1% high and 2% for 50 bond lengths, and 1% high and 13% for 53 coordination numbers. Between like materials the Tauc gap did no better than predicting no change. There were too few cases to judge dielectric constant κ. No formation energy or thermal conductivity was compared.", "properties": {"density": {"bar": "met", "least_change_taken_as_resolved": "10%"}, "Young's modulus": {"bar": "missed, with an error in a change of 20%, against a bar of 13% and 44% for predicting no change", "least_change_taken_as_resolved": "22%"}, "refractive index": {"bar": "missed, with an error in a change of 11%, against a bar of 3.5% and 22% for predicting no change", "least_change_taken_as_resolved": "13%"}, "mean bond length": {"bar": "missed, with an error in a change of 2.7% among films, against a bar of 2% and 22% for predicting no change", "least_change_taken_as_resolved": "4%"}, "mean coordination number": {"bar": "missed, with an error in a change of 13% (15% among films), against a bar of 10% and 69% for predicting no change", "least_change_taken_as_resolved": "17%"}}, "failed": {"Tauc gap, between like materials": "an error in a change of 29%, against a bar of 9% and 24% for predicting no change"}}, "atoms_in_the_cell": {"Ag": 22, "Se": 75}, "density_g_per_cm3": 5.631, "youngs_modulus_gpa": 25.582, "mean_coordination": 3.361, "mean_bond_length_angstrom": 2.599, "formation_energy_ev_per_atom": 0.05, "bulk_modulus_gpa": 26.969, "shear_modulus_gpa": 9.532, "failures": [], "structure_from_the_learned_potential": {"cubic_cell_side_angstrom": 13.459, "positions_angstrom": {"Ag": [[6.629, 10.938, 0.711], [7.245, 7.401, 7.544], [7.896, 4.595, 4.823], [8.21, 12.108, 5.12], [12.026, 12.925, 6.754], [2.29, 6.728, 10.139], [11.435, 0.644, 11.083], [10.082, 2.718, 8.237], [7.285, 0.977, 10.201], [0.68, 12.491, 2.813], [0.789, 5.058, 4.571], [0.49, 4.692, 7.281], [5.288, 0.746, 12.99], [0.028, 3.414, 12.168], [5.014, 8.679, 4.035], [11.854, 2.593, 3.396], [11.035, 5.197, 9.72], [10.402, 9.127, 12.34], [4.169, 3.246, 9.171], [2.97, 3.802, 1.352], [5.119, 9.035, 12.525], [2.922, 0.898, 7.809]], "Se": [[2.759, 11.403, 1.597], [6.277, 2.552, 1.811], [1.276, 1.016, 12.752], [6.356, 10.786, 3.233], [1.062, 2.89, 3.161], [6.841, 7.466, 0.268], [3.301, 6.395, 4.442], [9.447, 3.602, 11.023], [4.349, 5.529, 6.429], [4.421, 11.576, 12.683], [7.652, 3.682, 7.588], [13.027, 8.417, 5.226], [4.689, 5.39, 2.595], [6.221, 1.841, 8.071], [7.803, 1.135, 2.924], [4.81, 12.551, 3.489], [0.621, 5.206, 0.59], [6.003, 0.188, 5.247], [1.114, 12.427, 9.974], [4.194, 4.676, 12.482], [8.856, 8.446, 4.683], [12.507, 5.422, 2.386], [12.967, 0.83, 1.105], [8.63, 9.904, 6.48], [10.948, 2.723, 12.605], [5.544, 3.575, 3.887], [12.983, 7.26, 9.46], [4.854, 12.609, 7.218], [1.864, 1.006, 4.354], [5.53, 8.827, 8.92], [3.957, 10.532, 6.548], [12.095, 7.059, 11.576], [10.547, 6.756, 1.584], [10.113, 12.272, 3.214], [8.573, 12.489, 8.619], [9.394, 8.511, 9.984], [2.348, 4.309, 10.947], [6.857, 10.325, 10.324], [6.943, 7.072, 4.861], [12.421, 1.574, 8.902], [3.067, 1.219, 0.803], [12.007, 11.11, 8.741], [8.13, 5.605, 12.485], [8.955, 5.035, 1.11], [1.171, 7.109, 6.359], [10.464, 5.635, 5.518], [10.334, 11.859, 10.189], [13.24, 3.706, 9.544], [6.466, 5.298, 8.991], [11.363, 12.914, 0.013], [11.954, 13.315, 4.155], [12.42, 10.784, 13.117], [4.888, 7.176, 10.501], [10.871, 8.788, 8.246], [9.515, 0.348, 6.942], [10.812, 9.962, 2.933], [1.837, 10.315, 10.905], [7.887, 0.651, 12.636], [0.717, 1.16, 6.46], [2.745, 9.267, 2.628], [1.561, 8.942, 9.066], [2.908, 3.677, 6.868], [1.216, 7.37, 13.195], [9.311, 2.528, 4.048], [5.254, 12.051, 10.457], [3.306, 7.818, 0.825], [9.777, 6.35, 7.678], [2.801, 0.545, 10.404], [12.891, 10.117, 1.924], [5.537, 2.98, 11.538], [2.199, 11.173, 5.051], [8.444, 11.838, 12.588], [0.154, 10.55, 6.05], [8.669, 8.796, 0.867], [11.766, 3.72, 5.998]]}}, "structure_relaxed_by_dft": {"cubic_cell_side_angstrom": 13.475, "positions_angstrom": {"Ag": [[6.492, 11.207, 0.748], [6.974, 7.033, 7.485], [7.968, 4.658, 4.52], [8.187, 12.152, 4.995], [11.855, 12.823, 6.642], [2.572, 6.847, 10.664], [11.12, 0.789, 11.01], [10.111, 2.605, 8.209], [7.423, 0.909, 10.299], [0.647, 12.519, 2.754], [1.939, 5.336, 3.936], [0.735, 3.884, 6.34], [5.321, 0.471, 13.167], [0.006, 3.519, 11.816], [5.388, 8.307, 3.162], [11.884, 2.744, 3.199], [11.084, 5.132, 9.539], [10.44, 8.945, 12.416], [4.523, 3.466, 9.315], [2.872, 3.619, 1.401], [5.391, 9.041, 12.703], [2.423, 1.955, 8.188]], "Se": [[2.786, 11.26, 1.7], [6.224, 2.648, 1.773], [1.313, 0.932, 12.505], [6.425, 10.834, 3.257], [1.134, 2.826, 3.349], [6.742, 7.459, 0.814], [2.65, 7.268, 5.869], [9.429, 3.795, 11.072], [3.757, 5.951, 7.427], [4.326, 11.494, 12.697], [7.748, 3.634, 7.657], [12.905, 8.538, 5.098], [4.362, 5.457, 2.763], [6.306, 1.832, 8.2], [7.646, 1.142, 2.9], [4.75, 12.479, 3.631], [0.64, 5.133, 0.533], [5.877, 0.139, 5.434], [1.177, 12.411, 9.706], [4.267, 4.444, 12.648], [8.93, 8.414, 4.694], [13.046, 5.534, 2.597], [12.964, 0.875, 0.952], [8.753, 9.947, 6.422], [11.025, 2.865, 12.568], [5.493, 3.715, 3.857], [12.923, 7.295, 9.451], [4.487, 12.934, 7.327], [2.025, 0.849, 4.365], [5.583, 8.747, 8.945], [3.86, 10.734, 6.894], [12.071, 6.945, 11.554], [10.483, 7.108, 1.573], [10.176, 12.455, 3.097], [8.497, 12.49, 8.536], [9.336, 8.536, 10.046], [2.516, 4.236, 10.991], [6.904, 10.376, 10.347], [6.988, 7.036, 4.872], [12.426, 1.557, 8.865], [2.984, 1.099, 0.682], [11.995, 11.183, 8.707], [8.232, 5.48, 12.579], [9.246, 5.15, 1.155], [0.304, 6.821, 6.453], [10.497, 5.552, 5.405], [10.289, 11.937, 10.097], [13.344, 3.743, 9.134], [6.714, 5.173, 9.324], [11.361, 13.01, 13.375], [11.966, 0.031, 4.083], [12.377, 10.744, 13.125], [5.214, 7.246, 10.73], [10.676, 8.784, 8.25], [9.392, 0.335, 6.808], [10.837, 10.103, 2.953], [1.894, 10.395, 10.846], [7.936, 0.496, 12.739], [0.709, 0.923, 6.383], [2.805, 9.036, 2.618], [1.622, 8.791, 9.22], [3.354, 3.779, 6.521], [1.136, 7.321, 13.133], [9.259, 2.512, 3.939], [5.28, 12.048, 10.495], [3.265, 7.758, 0.67], [9.777, 6.296, 7.564], [2.814, 0.521, 10.32], [12.92, 10.224, 1.893], [5.706, 2.78, 11.874], [2.341, 11.09, 5.086], [8.437, 11.656, 12.604], [0.169, 10.601, 6.029], [8.638, 8.806, 1.001], [11.649, 3.568, 5.862]]}}, "run_times": ["melt and quench on the learned potential PET-MAD-S 1.6 (with VASP's single points, to correct its pressure), 6 runs (97 to 103 atoms): 3,845 to 5,546 s each on 4 vCPUs (AMD EPYC, Intel Xeon).", "r²SCAN+rVV10 relaxation in VASP, 6 runs (97 to 103 atoms): 1,082 to 6,562 s each on 16 vCPUs (AMD EPYC, Intel Xeon).", "a step, with no result, 4 runs: 124 to 181 s each on 16 vCPUs (AMD EPYC, Intel Xeon).", "r²SCAN+rVV10 elastic constants in VASP, 6 runs (97 to 103 atoms): 1,139 to 1,945 s each on 16 vCPUs (AMD EPYC, Intel Xeon).", "HSE06 levels in VASP, 4 runs (97 to 103 atoms): 273 to 387 s each on 16 vCPUs (AMD EPYC, Intel Xeon).", "r²SCAN optical spectrum in VASP, 4 runs (97 to 103 atoms): 527 to 872 s each on 16 vCPUs (AMD EPYC)."]}